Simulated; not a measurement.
{"formula": "BPO4", "space_group": "I-4", "property": "the gap's shift by zero-point motion and by warming, and its slope", "method": {"name": "the gap with temperature, starting from the crystal as relaxed in r²SCAN", "program": "VASP 6.6.1; our DFT code; the learned potential PET-OMAD; the learned potential PET-MAD", "settings": {"functional": "r2SCAN"}, "run_in": "r²SCAN", "by_quantity": ["band gap: r²SCAN's gap plus its shift to 300 K, by r²SCAN's harmonic phonons, and in part a learned potential's expansion of a structure that it relaxed and DFT didn't", "slope of the gap with temperature, zero-point shift of the gap: r²SCAN's harmonic phonons, and in part a learned potential's expansion of a structure that it relaxed and DFT didn't"], "in_general": "Second-order perturbation theory (Allen, Heine and Cardona, non-adiabatic) shifts the ground state's band edges by PBEsol's or r²SCAN's harmonic phonons, corrected for long polar waves. Thermal expansion comes from a learned potential, which relaxes the crystal itself, and its effect from the ground state's method. Anharmonicity, spin–orbit coupling and excitons are omitted. PBE's zero-point shifts mostly lie within 25% of measured ones (Miglio and others, 2020), and slopes are usually too gentle. A run that names no functional takes r²SCAN where the tool allows that for the crystal, and otherwise PBEsol. In our tests on 15 crystals, r²SCAN's zero-point shifts were 40% over measured ones at the median. PBEsol's shifts are ABINIT's or Quantum ESPRESSO 7.5's, with our own pseudopotentials. r²SCAN's are VASP's, from displaced supercells. Our scripts join the sums and work out α, the expansion, supercells' force constants and, outside ABINIT, the longest waves."}, "structure": {"cell": {"a": 4.352, "c": 6.659}, "sites": [["B", "2a", 0, 0, 0], ["P", "2c", 0, 0.5, 0.25], ["O", "8g", 0.1387, 0.2414, 0.1231]], "relaxed_in": "r²SCAN", "starting_structure": "a measured one from the Crystallography Open Database"}, "values": {"zero-point_shift_of_the_gap_with_r²SCAN's_phonons_in_meV": -1042, "shift_of_the_gap_at_300_K_from_the_static_crystal's_with_r²SCAN's_phonons_in_meV": -1176, "change_of_the_gap_with_temperature_near_300_K_with_r²SCAN's_phonons_in_meV/K": -0.893, "change_of_the_gap_with_temperature_near_300_K_at_a_fixed_lattice_with_r²SCAN's_phonons_in_meV/K": -0.846, "zero-point_shift_of_the_gap_at_a_fixed_lattice_with_r²SCAN's_phonons_in_meV": -995, "shift_of_the_gap_at_300_K_at_a_fixed_lattice_with_r²SCAN's_phonons_in_meV": -1124, "band_gap_at_300_K_with_r²SCAN's_phonons_in_eV": 7.08, "Fröhlich_coupling_α_of_the_more_strongly_coupled_carrier_with_r²SCAN's_phonons": 4.0}, "notes_on_the_results": {"notes": ["The gap with temperature, by the non-adiabatic theory of Allen, Heine and Cardona in VASP, with r²SCAN's electrons and harmonic phonons in the ground state's own cell. Between the ground state's band edges this calculation has a gap of 8.29 eV.", "At a fixed lattice, zero-point motion moves the valence edge (at the zone-boundary point k = (0, 0, 1)) by +640 meV and the conduction edge (at Γ) by −355, and so the gap by −995. At 300 K these are +708, −416 and −1124 meV.", "For comparison, the long-range field of polar phonons alone would bind a hole by 530 meV (α = 4, with ⟨√m⟩² = 4.4 electron masses), and an electron by 192 meV (α = 1.4, with ⟨√m⟩² = 0.57 electron masses). That is Fröhlich's αħω, with ε∞ = 2.5, ε₀ = 4.8 and a mean polar phonon of 134 meV. The Born charges and ε∞ are by perturbation theory in our DFT code, with r²SCAN.", "The phonons' mean energy is 81 meV. The atoms' root mean square displacements along one axis at 0 and 300 K are, in pm: B 5.0 and 6.9; O 5.3 and 7.9; P 3.8 and 6.0.", "The thermal expansion is by the quasi-harmonic approximation to first order, in the learned potential PET-OMAD, on a structure that the potential relaxed and DFT didn't. Put on the ground state's own cell, it changes the volume by +0.99% at 0 K and +1.13% at 300 K, by which temperature it has changed a by +0.40% and c by +0.32%. In r²SCAN that moves the gap by −47 and −52 meV, with a slope of −0.047 meV/K near 300 K. A second learned potential, PET-MAD, gives its own expansion, likewise of a structure that it relaxed, by which the gap in r²SCAN moves by −56 and −67 meV, with a slope of −0.074 meV/K. Such potentials' expansions are typically 10 to 20% off measurement, and they often err on which axis expands more.", "In all, the gap lies −1042 meV from the static crystal's at 0 K, and −1176 meV at 300 K. Near 300 K it changes by −0.893 meV/K: −0.846 by vibrations and −0.047 by expansion. With r²SCAN's static gap of 8.26 eV, that leaves 7.08 eV at 300 K.", "The phonons were calculated in one supercell, of 96 atoms and with one wave vector for its electrons, and interpolated to a mesh of 20×20×20, with a correction for longer polar waves. Halving that mesh moves the shifts at 0 and 300 K by 0 and 4 meV, and the slope by 0.00 meV/K. Another valley lies close to the valence edge, and may shift differently. The sum's broadening, of 20 meV, makes the polar phonons' part of the slope a tenth or two too steep. The interpolation has the atoms' dipoles but not their quadrupoles, which overstates the piezoelectric coupling to sound, and can steepen the gap's fall by a few hundredths of a meV/K."], "on_the_method": {"caveats": ["A second learned potential, PET-MAD, gives its own expansion, likewise of a structure that it relaxed, by which the gap in r²SCAN moves by −56 and −67 meV, with a slope of −0.074 meV/K. Such potentials' expansions are typically 10 to 20% off measurement, and they often err on which axis expands more."]}}, "run_times": {"this_calculation": ["Our DFT code, r²SCAN single point, 8 runs (6 atoms): from 2 s (144 k-points) to 8 s (576 k-points) on 4 vCPUs (AMD EPYC), summing to 56 s.", "Our DFT code, r²SCAN DFPT permittivity and Born charges with their ground state (6 atoms, 144 k-points): 19 s on 4 vCPUs (AMD EPYC).", "The learned potential PET-OMAD, relaxation, and quasi-harmonic phonons in supercells (6-atom unit cell): 65 s on 4 vCPUs (Intel Xeon).", "Our DFT code, r²SCAN single point with band energies, 10 runs (6 atoms): from 2 s (144 k-points, bands at 17 k-points) to 7 s (128 k-points, bands at 62 k-points) on 4 vCPUs (AMD EPYC), summing to 52 s.", "The learned potential PET-MAD, relaxation, and quasi-harmonic phonons in supercells (6-atom unit cell): 89 s on 4 vCPUs (Intel Xeon)."]}}